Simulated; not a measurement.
{"formula": "AgCuIrF6", "space_group": "P4_2nm", "property": "magnetic moments under pressure", "method": {"name": "r²SCAN, from cells of slightly less and more volume with the shape and atoms relaxed, at 0 K", "program": "dft", "known_error": "In our tests of r²SCAN on three strongly magnetic metals, the net moment's fall with pressure was within 12% of the measured one in two of them, but three times too small in YFe₂, and in 29 crystals whose d ln m/d ln V was 1 or more, another meta-GGA found no magnetic order in half, and typically differed by a factor of two in the rest."}, "notes": ["The values leave out spin–orbit coupling.", "The remaining notes are on the crystal's structure and ground state.", "Without a U, r²SCAN can turn an insulating oxide or halide with moments into a metal.", "r²SCAN can give a metal moments that are too large, or that the real one lacks, and can choose the wrong order."], "caution": "Some of these results are doubtful; see the notes after them.", "values": {"log_moment_slope_with_log_volume": -0.05, "hydrostatic_bulk_modulus_GPa": 81.8}, "structure": {"cell": {"a": 4.901, "c": 10.076}, "sites": [["Ag", "2a", 0, 0, 0], ["Cu", "2a", 0, 0, 0.3268], ["Ir", "2a", 0, 0, 0.6703], ["F", "4c", 0.1741, 0.1741, 0.514], ["F", "4c", 0.2091, 0.2091, 0.8145], ["F", "4c", 0.2129, 0.2129, 0.1801]], "relaxed_in": "r²SCAN", "starting_structure": "a calculated one from the Alexandria database"}, "ground_state": {"method": "r²SCAN", "program": "dft", "energy_above_hull_meV_per_atom": 92, "magnetic_order": "ferromagnetic"}, "notes_on_the_results": {"notes": ["With 2% less and more volume (steps of 0.02 in ln V), and the shape and atoms relaxed, in the same magnetic order, the pressure changes by +1.74 and −1.53 GPa, which is a bulk modulus of 81.8 GPa. Each 1% of volume changes a by 0.43% and c by 0.15%.", "The integral of the spin density's size, which is 0.12 μB per atom, changes by +0.11% when squeezed and by −0.09% when stretched, so d ln m/d ln V is −0.05. The net moment doesn't change.", "Its elastic constants didn't settle whether the structure is mechanically stable, and these results are for it with its symmetry kept.", "The remaining notes are on the crystal's structure and ground state.", "Spin–orbit coupling takes the ground state's density of states at the Fermi level from 0.40 to 0.62 per eV per atom. So large a change may come from a sharp peak, and is then unreliable."]}, "run_times": {"this_property": ["r²SCAN relaxation in a fixed cell, 5 runs (18 atoms, 384 k-points, spin-polarised): from 47 s (1 step) to 95 s (6 steps) on 16 vCPUs (AMD EPYC), summing to 5.9 min."]}}